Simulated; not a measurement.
{"formula": "Sr6TeSe3S2", "space_group": "C2/m", "property": "Seebeck coefficient against doping and temperature", "of": {"carriers": "electrons"}, "method": {"name": "Boltzmann equation at a constant relaxation time, on r²SCAN's bands with spin–orbit coupling and without rVV10", "program": "The DFT code and BoltzTraP2 26.3.1", "known_error": "In our only tests with gaps over 1 eV in r²SCAN, on three oxides and TiCoSb, whose gaps reach 2.2 eV, it fell short of all 14 measured coefficients, typically by a third. Our checks add no k-points between the lines that a note describes, so a value can occasionally be off by several times what they show, above all where many bands cross near an edge, as in a supercell."}, "notes": ["Each mass is that of one parabolic band with as many electrons and the same conductivity or Seebeck coefficient.", "The values without an axis are for grains of all orientations side by side. In so low a symmetry the axes are the conductivity's principal ones, which are found anew at each doping and temperature.", "While one sign of carrier conducts, the coefficient depends on how the relaxation time changes with energy, and not on its length. The second set of values has scattering in proportion to the density of states, which in doped crystals missed measurements by more, nearly always falling short, and sometimes had the wrong sign.", "The highest power factor is sought among the dopings of 10¹⁷ to 10²¹ per cm³ that give the coefficient the carriers' own sign, and leave the Fermi level within 0.5 eV of the gap.", "Doping only moves the Fermi level in the static crystal's bands, which is crude at 10²¹ per cm³. Phonon drag and polarons are left out, and whether the crystal can be so doped or so heated isn't calculated.", "The remaining notes are on the crystal's structure and ground state.", "The gap in r²SCAN+rVV10 is typically 20 to 30% too narrow, by our tests.", "With spin–orbit coupling a gap in r²SCAN+rVV10 is usually too narrow, so it needn't be nearer the real one than the gap without."], "structure": {"cell": {"a": 19.232, "b": 4.412, "c": 8.846, "beta": 103.22}, "sites": [["Sr", "4i", 0.1696, 0, 0.5786], ["Sr", "4i", 0.1718, 0, 0.0929], ["Sr", "4i", 0.4969, 0, 0.736], ["Te", "2a", 0, 0, 0], ["Se", "2c", 0, 0, 0.5], ["Se", "4i", 0.3346, 0, 0.1693], ["S", "4i", 0.3317, 0, 0.663]], "relaxed_in": "r²SCAN+rVV10", "starting_structure": "a calculated one from the Alexandria database"}, "values": {"net_doping_per_cm3": [1e+18, 1e+19, 1e+20, 1e+21], "seebeck_coefficient_microvolt_per_K": {"300 K": [-490, -295, -122, -27], "600 K": [-581, -384, -195, -58], "900 K": [-634, -436, -242, -85]}, "seebeck_coefficient_with_scattering_by_density_of_states_microvolt_per_K": {"300 K": [-435, -244, -88, -14], "600 K": [-532, -335, -153, -34], "900 K": [-585, -387, -197, -54]}, "seebeck_coefficient_by_axis_microvolt_per_K": {"best conducting": {"300 K": [-486, -292, -121, -31], "600 K": [-580, -382, -194, -61], "900 K": [-634, -436, -244, -88]}, "second": {"300 K": [-487, -292, -121, -30], "600 K": [-580, -383, -195, -59], "900 K": [-634, -436, -243, -85]}, "third": {"300 K": [null, null, -124, -19], "600 K": [-584, -386, -196, -52], "900 K": [-633, -435, -241, -82]}}, "conductivity_over_relaxation_time_1e18_per_ohm_m_s": {"300 K": [0.071, 0.71, 6.9, 61], "600 K": [0.069, 0.69, 6.8, 61], "900 K": [0.067, 0.67, 6.6, 60]}, "conductivity_over_relaxation_time_by_axis_1e18_per_ohm_m_s": {"best conducting": {"300 K": [0.075, 0.74, 7.1, 64], "600 K": [0.071, 0.71, 7.0, 64], "900 K": [0.069, 0.69, 6.8, 64]}, "second": {"300 K": [0.073, 0.73, 7.0, 63], "600 K": [0.07, 0.7, 6.9, 63], "900 K": [0.068, 0.68, 6.7, 62]}, "third": {"300 K": [null, null, 6.7, 55], "600 K": [0.066, 0.66, 6.6, 55], "900 K": [0.064, 0.64, 6.4, 55]}}, "fermi_level_above_the_conduction_band_bottom_eV": {"300 K": [-0.08, -0.01, 0.08, 0.35], "600 K": [-0.21, -0.09, 0.05, 0.35], "900 K": [-0.37, -0.19, 0.0, 0.34]}, "conductivity_mass_in_electron_masses": {"300 K": [0.4, 0.4, 0.41, 0.46], "600 K": [0.41, 0.41, 0.41, 0.46], "900 K": [0.42, 0.42, 0.43, 0.47]}, "seebeck_mass_in_electron_masses": {"300 K": [0.98, 0.98, 0.99, 0.89], "600 K": [0.99, 0.99, 0.99, 0.98], "900 K": [0.99, 0.99, 0.99, 1.0]}, "highest_power_factor_over_relaxation_time_1e10_W_per_m_K2_s": {"300 K": 10, "600 K": 28, "900 K": 49}, "doping_at_that_power_factor_per_cm3": {"300 K": 9e+19, "600 K": 2e+20, "900 K": 4e+20}, "seebeck_coefficient_at_that_power_factor_microvolt_per_K": {"300 K": -129, "600 K": -137, "900 K": -141}, "gap_of_these_bands_eV": 2.22}, "ground_state": {"method": "r²SCAN+rVV10", "program": "dft", "energy_above_hull_meV_per_atom": 30, "magnetic_order": "none"}, "notes_on_the_results": {"notes": ["The bands have a gap of 2.22 eV, against a gap of 2.37 eV without spin–orbit coupling.", "Within 0.3 eV of their bottom, the conduction bands have minima at the zone-boundary point k = (1, 0, 0) (one valley) and at the zone-boundary point k = (0.5, 0.5, 0) (2 valleys, 0.01 eV higher). Here k is in the reciprocal axes of the conventional cell. Valleys with a barrier of under 15 meV between them count as one. Where two bands cross, the interpolation can make the crossing look like a valley.", "The sums count the calculated bands' states within 1.2 eV of the band edges, with BoltzTraP2's limit on the Fermi function's argument (fd._FD_XMAX) set to 60. For the second set, our script finds the mean squared velocity at each energy in bins of 0.005 meV, on up to eight randomly shifted k-meshes.", "BoltzTraP2 interpolated the bands from 1,335 k-points that symmetry leaves distinct, and misses further points near the edges by about 1 meV. The crystal's lattice planes lie up to 9.4 Å apart, so each k-point near a band edge was put on a line of 16 across the zone, at right angles to those planes. As a check, the sums were repeated with lines of half as many, and with a Fourier series that is smoother from one line to the next, each time with other random shifts. That changes the given tables of Seebeck coefficients and conductivities by 5% or less, with a coefficient's size taken as at least 86 μV/K and at most 500. Any that it changes by over 5%, or doesn't give, is null, as is an axis's coefficient wherever its conductivity is. So is any mass or power factor that rests on one, or itself changes by over 10%, or whose best doping isn't settled."]}, "run_times": {"this_property": ["r²SCAN single point, 2 runs (12 atoms): 15 s (24 k-points) and 35 s (120 k-points) on 4 vCPUs (AMD EPYC).", "r²SCAN single point with band energies (12 atoms, 24 k-points, bands at 64 k-points): 13 s on 16 vCPUs (AMD EPYC).", "r²SCAN single point with band energies (12 atoms, 24 k-points, bands at 32 k-points): 25 s on 4 vCPUs (AMD EPYC).", "r²SCAN+SOC single point with band energies, 3 runs (12 atoms, 24 k-points): from 22 s (bands at 36 k-points) to 1.7 min (bands at 176 k-points) on 16 vCPUs (AMD EPYC), summing to 3.1 min.", "r²SCAN+SOC single point with band energies, 5 runs (12 atoms, 24 k-points, bands at 205 k-points): 64 s to 4.0 min each on 16 vCPUs (Intel Xeon), summing to 15 min.", "BoltzTraP2, band interpolation and Boltzmann transport, 3 runs (12 atoms, 10 bands): from 14 s (673 irreducible k-points) to 17 s (1,335 irreducible k-points) on 4 vCPUs (AMD EPYC), summing to 46 s.", "BoltzTraP2, band interpolation and search for valleys (12 atoms, 10 bands, 316 irreducible k-points): 3 s on 4 vCPUs (Intel Xeon).", "Together these used 5.1 vCPU-hours."]}}